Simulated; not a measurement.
{"formula": "AgCu2TeO6", "space_group": "C2/c", "property": "vacancy", "of": {"defect": "Te vacancy", "charge": 0}, "method": {"name": "r²SCAN supercell, relaxed in a fixed cell", "program": "dft", "known_error": "In 25 pure metals the vacancy's energy was 0.3 eV from the measured one on average and up to 1.1 eV off, and five vacancies other than O's in compounds with a gap were 0.2 to 1.1 eV too low; no alloy or metallic compound was checked, and of magnetic compounds only two oxides, whose O vacancies were 0.3 and 0.9 eV too high."}, "notes": ["Only the neutral defect was calculated, though in a crystal with a gap a charged one may cost less.", "The values leave out spin–orbit coupling.", "The remaining notes are on the crystal's structure and ground state.", "r²SCAN binds monovalent Cu in oxides too weakly against divalent Cu and the metal, by about 0.1 eV for each Cu atom in our test against measurement. So it makes Cu₂O unstable against CuO and Cu, though the real one is stable.", "r²SCAN can choose the wrong magnetic order, or give one to a crystal that really has none."], "caution": "Some of these results are doubtful; see the notes after them.", "values": {"formation_energy_with_its_atom_put_in_its_element_eV": null, "element_as": null, "change_of_net_moment_muB": null}, "structure": {"cell": {"a": 10.416, "b": 8.236, "c": 6.772, "beta": 110.6}, "sites": [["Ag", "4e", 0, 0.1222, 0.25], ["Cu", "8f", 0.1872, 0.45, 0.1132], ["Te", "4e", 0, 0.7339, 0.25], ["O", "8f", 0.0323, 0.3081, 0.0446], ["O", "8f", 0.1201, 0.0882, 0.7378], ["O", "8f", 0.1596, 0.4129, 0.823]], "relaxed_in": "r²SCAN", "starting_structure": "a calculated one from the Alexandria database"}, "ground_state": {"method": "r²SCAN", "program": "dft", "energy_above_hull_meV_per_atom": 94, "magnetic_order": "antiferromagnetic"}, "notes_on_the_results": {"notes": ["Those differ slightly, which adds to the error of any difference between the runs, and can by itself fail a check.", "Its energy isn't settled. Of the 42 atoms over 5.0 Å away, it moves 4 by more than the 0.5 Å that is allowed. The largest such move is Ag's 0.71 Å, so the supercell may be too small for it, or the crystal unstable. In a supercell of 80 atoms that repeats every 10.4 Å, the calculation gave 7.10 eV for the vacancy, against trigonal Te (space group P3_121). The cell's net moment changed by 1.29 μB. A lone vacancy's energy in this crystal may be very different, so nothing here counts as a value. A learned potential (PET-OMat) gave DFT its first guess. Nine further starting structures for DFT had a new bond or two between the vacancy's anions, or one anion moved into the empty site. One of the first kind gave the lowest form.", "The remaining notes are on the crystal's structure and ground state.", "Without a U, the gap in r²SCAN of a compound with moments on an open d shell can be several times too narrow."]}, "run_times": {"this_property": ["The learned potential PET-OMat, relaxations of a supercell with a vacancy (79 atoms, 1 defect position): 3.0 min on 16 vCPUs (Intel Xeon).", "r²SCAN relaxation in a fixed cell, with its SCF unconverged, 4 runs (79 atoms, 12 k-points, spin-polarised): from 20 min to 39 min (9 steps) on 16 vCPUs (AMD EPYC), summing to 1.8 h.", "r²SCAN relaxation in a fixed cell, 3 runs (79 atoms, 12 k-points, spin-polarised): from 4.1 h (26 steps) to 4.8 h (22 steps) on 32 vCPUs, summing to 13 h.", "r²SCAN relaxation in a fixed cell (79 atoms, 12 k-points, spin-polarised, 40 steps): 2.7 h on 16 vCPUs (Intel Xeon).", "r²SCAN single point, 24 runs (spin-polarised): from 14 s (40 atoms, 24 k-points) to 12 min (79 atoms, 40 k-points) on 16 vCPUs, summing to 59 min.", "r²SCAN relaxation in a fixed cell, 11 runs (12 k-points, spin-polarised): from 56 s (79 atoms, 5 steps) to 15 min (79 atoms, 14 steps) on 16 vCPUs, summing to 57 min.", "r²SCAN relaxation in a fixed cell, unfinished (79 atoms, 12 k-points, spin-polarised): 5.0 h on 32 vCPUs (Intel Xeon).", "Together these used 695 vCPU-hours.", "Its runs, timed or not, include those on the perfect crystal, but not any shared ones behind its element's energy."]}}